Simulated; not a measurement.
{"formula": "La6FeTe2", "space_group": "P-62m", "property": "orbital make-up of the electronic states", "method": {"name": "r²SCAN+rVV10, with Löwdin's projections of the states", "program": "our DFT code", "known_error": "In our tests on 61 crystals, our DFT code and VASP agreed within 0.05 eV on a centre and 1 point on a share nine times in ten, but another choice of orbitals often changes a share by 10 to 60% of itself, and typically moves a centre by 0.1 eV, or by 0.3 for an early metal's d and 0.7 for a metal's p."}, "notes": ["Our DFT code projects the states on free atoms' orbitals, made orthogonal by Löwdin's method, and our own script averages over energy, so counts and shares are approximate.", "A shell's centre is the mean energy of the middle 80% of its filled states, over all its element's atoms, and its marks are the means around their 10% and 90% points. Its count includes its share of the bonds, so a formally empty shell has one too.", "Energies are from the Fermi level, and states are counted down to −12 eV, or −17 for La 5d, Te 5s and Te 5p. A shell may have gaps between its marks, so its centre is a mean and needn't be a level. Weight in a distant band can pull a mark far out, and the centre too.", "Densities of states are of both spins, and are converged to about 5%, except beside narrow peaks and in dips. Those at the Fermi level are averaged over about 0.1 eV, so beside a steep edge they take in its tail.", "The rest of the states lies in shells that aren't named, such as most elements' outer s, or in no orbital, as between the atoms. Most metals' empty p shells aren't projected on, so their neighbours' counts and shares take in part of that weight.", "The d shell of La is wide enough to take in part of the neighbours' states, so its weight in the filled states and at the Fermi level can be too high.", "The f shell of La is empty in the free atom, so its count is mixed in from other states, and its weight in the filled states and at the Fermi level depends much on the projection.", "These states are calculated without spin–orbit coupling, which would split Te 5p.", "The remaining notes are on the crystal's structure and ground state.", "r²SCAN+rVV10 can give a metal moments that are too large, or that the real one lacks, and can choose the wrong order.", "r²SCAN puts the magnetic metals Cr, Fe and Co too low in energy beside many of their compounds, so this crystal's energy above the hull may be too high."], "caution": "The crystal's structure or ground state is in some doubt; see the notes after the results.", "structure": {"cell": {"a": 8.794, "c": 4.137}, "sites": [["La", "3f", 0.417, 0, 0], ["La", "3g", 0.7613, 0, 0.5], ["Fe", "1a", 0, 0, 0], ["Te", "2d", "1/3", "2/3", 0.5]], "relaxed_in": "r²SCAN+rVV10", "starting_structure": "a calculated one from the Alexandria database"}, "values": {"filled_shells": {"La 5d": {"electrons_per_atom": 2.4, "centre_eV": -1.51, "lower_mark_eV": -5.0, "upper_mark_eV": -0.2}, "La 4f": {"electrons_per_atom": 0.1, "centre_eV": -1.22, "lower_mark_eV": -3.8, "upper_mark_eV": -0.1}, "Fe 3d": {"electrons_per_atom": 6.7, "centre_eV": -2.31, "lower_mark_eV": -3.1, "upper_mark_eV": -0.6}, "Te 5s": {"electrons_per_atom": 1.6, "centre_eV": -12.05, "lower_mark_eV": -12.2, "upper_mark_eV": -11.8}, "Te 5p": {"electrons_per_atom": 4.3, "centre_eV": -3.94, "lower_mark_eV": -4.6, "upper_mark_eV": -2.7}}, "states_at_the_fermi_level_per_eV_per_atom": 0.9, "mean_states_per_eV_per_atom_in_ranges_from_the_fermi_level": {"−1.5 to 0 eV": 1.02, "−0.3 to 0 eV": 1.11, "0 to 0.3 eV": 0.9, "0 to 1.5 eV": 1.27}, "shares_at_the_fermi_level_percent": {"La 5d": 69, "Fe 3d": 9, "La 4f": 8, "Te 5p": 2, "the rest": 12}, "states_at_the_fermi_level_per_eV_per_atom_of_its_element": {"La 5d": 0.93, "La 4f": 0.1, "Fe 3d": 0.77, "Te 5s": 0.009, "Te 5p": 0.073}}, "ground_state": {"method": "r²SCAN+rVV10", "program": "our DFT code", "energy_above_hull_meV_per_atom": 75, "magnetic_order": "antiferromagnetic"}, "notes_on_the_results": {"notes": ["Within 1.5 eV of the Fermi level the density of states, per eV and atom and averaged over about 0.1 eV, is highest (1.83) at the upper end of that range. Within 1.5 eV of the Fermi level it is lowest (0.55) at the lower end of that range.", "The remaining notes are on the crystal's structure and ground state.", "A non-collinear magnetic order, of which none was calculated, is likely to be lower.", "In its magnetic order, a distortion strains the crystal by up to 0.4%, which is averaged out in the structure that is given."]}, "run_times": {"this_property": ["Our DFT code, r²SCAN+rVV10 single point with density of states (18 atoms, 108 k-points, 640-point k-mesh for the density of states, spin-polarised): 15 min on 16 vCPUs (AMD EPYC)."]}}